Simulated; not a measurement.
{"formula": "Tb3CuSiSe7", "space_group": "P6_3", "property": "point defect", "of": {"defect": "Cu vacancy"}, "method": {"name": "r²SCAN supercell at one k-point, searched from several starting structures in PBEsol, corrected for its size, and set against HSE06's band edges", "program": "VASP 6.6.1, with our DFT code for the band edges and the permittivity, and pydefect 0.10.1 for the correction", "known_error": "This sort of defect wasn't checked systematically, but donors' levels deeper than 0.1 eV were 0.4 eV from measured ones on average, and anion vacancies' 0.6 eV, and localised holes were up to 0.8 eV too deep; formation energies were 0.5 eV off for Schottky and Frenkel pairs, nearly all in halides, and a like calculation of neutral oxygen vacancies was 0.8 eV off."}, "notes": ["Charges from +1 to −1 were calculated, in a supercell of 48 atoms whose images lie 10.3 Å apart. There, at one mean-value k-point, away from Γ, VASP relaxed eight defect structures with PBEsol, and then, with r²SCAN, the best at each charge that the defect held. A relaxation stops, often at its first step in the second functional, once it is predicted to gain under 4 meV more in the first or 8 meV in the second, and that gain is counted. One that runs out of steps may have up to 50 meV left. The size correction (after Kumagai and Oba) uses a static permittivity of 15.8 to 17.4 by axis.", "Aligned by the mean electrostatic potential, HSE06's valence-band top lies 0.39 eV below r²SCAN's, and its conduction-band bottom 0.12 eV above r²SCAN's, whose gap is 1.84 eV with the supercell's settings. The 4f electrons of Tb are held in the core, so any band edge, level or trapping that they would bring is left out. Unless it is said below, a deep level stays put while those edges move, so its depth changes by that edge's shift.", "The remaining notes are on the crystal's structure and ground state.", "Tb is calculated as trivalent, with its 4f electrons held in the core, so their moment and levels are left out. Its PAW file is pslibrary's, regenerated with an added f projector that was set by agreement with VASP.", "r²SCAN puts Cu's and Ag's filled d levels too high, so such a compound's gap is typically 0.6 to 1.1 eV too narrow, and can close."], "caution": "Some of these results are doubtful; see the notes after them.", "structure": {"cell": {"a": 10.329, "c": 6.017}, "sites": [["Tb", "6c", 0.1328, 0.3562, 0], ["Cu", "2a", 0, 0, 0.452], ["Si", "2b", "1/3", "2/3", 0.5903], ["Se", "2b", "1/3", "2/3", 0.2162], ["Se", "6c", 0.0985, 0.2595, 0.468], ["Se", "6c", 0.1017, 0.5794, 0.7425]], "relaxed_in": "r²SCAN", "starting_structure": "a calculated one from the Materials Project"}, "values": {"host_band_gap_eV": 2.35, "stable_charges": [0, -1], "further_charges_may_be_stable": true, "transition_levels": [{"charges": "0/-1", "above_valence_band_eV": 0.25, "below_conduction_band_eV": 2.1}], "formation_energy_with_fermi_level_at_valence_band_top_eV": {"+1": 1.07, "0": 0.92, "-1": 1.17}, "formation_energy_with_fermi_level_in_mid_gap_eV": 0.0, "growth_for_these_energies": {"favours_the_defect": "most", "chemical_potentials_from_elements_at_0_K_eV": {"Cu": -0.48}, "in_equilibrium_with": ["solid Tb₂Se₃ (structure by analogy)", "solid SiSe₂ (structure by analogy)", "solid Tb₈Se₁₅ from the Materials Project"]}, "opposite_growth": {"chemical_potentials_from_elements_at_0_K_eV": {"Cu": 0.0}, "in_equilibrium_with": ["elemental Cu"], "adds_to_formation_energy_eV": 0.48}, "unpaired_electrons": {"0": 1, "-1": 0}}, "ground_state": {"method": "r²SCAN", "program": "our DFT code", "energy_above_hull_meV_per_atom": 0, "magnetic_order_without_4f_moments": "none"}, "notes_on_the_results": {"notes": ["At the level (0/−1) the hole is localised on a single Se (one with 4 Tb neighbours). Its energy is taken from the orbital that it empties, in the distorted cell with that orbital filled, since r²SCAN would spread it out, and moves with the valence-band top from r²SCAN to HSE06. In our tests holes that spread this far over their neighbours came out 0.2 to 0.3 eV too deep in a cell of the usual size. So this acceptor may really be shallow. It isn't known whether the defect can turn positive, since no starting structure put a second hole into the first one's distortion.", "At a charge of −1, its 3 nearest Se (at first 2.35 Å away) move about 0.05 Å inwards. At a charge of 0 the defect has the localised hole. 37% of its orbital is on one Se, with 19% in all on two more Se nearby. The first Se's 4 bonds to Tb, of 2.84 to 3.26 Å, lengthen by between 0.05 and 0.15 Å.", "At a charge of +1 it or the atoms near it can rearrange, but the best such structure that was found misses being stable by 0.15 eV where it comes nearest: its 3 nearest Se (at first 2.35 Å away) move by up to 0.2 Å outwards and 0.8 Å inwards, and two Se have formed a bond of 2.45 Å.", "The following capture's numbers are only for information, and aren't settled, since the carrier is loosely trapped, and in GaN such a one's emission came out 0.8 eV too low. At a charge of 0 the defect can capture an electron from the conduction-band bottom, which frees 2.10 eV. The atoms then move, by 3.0 amu^½ Å in mass-weighted distance, and give 0.30 eV to phonons, so the emission peaks at 1.80 eV. Of that relaxation, 0.12 eV is the correction for the cell's size, mostly for the ions' polarisation beyond it. The motion and its forces are only those within the cell. By the forces that set off that motion, the phonons' mean energy is 17 meV, and so the Huang–Rhys factor is 17. That makes the band 0.17 eV wide at half its height in the cold, and 0.30 eV at 300 K. The two states' parabolas cross 2.8 eV up, which is the classical barrier to capture without light. Any error in HSE06's gap passes into these energies.", "With the Fermi level less than 1.18 eV below the conduction-band bottom its energy is below zero, so it would form until it had pushed the Fermi level back."]}, "run_times": {"this_property": ["Our DFT code, r²SCAN single point (24 atoms, 36 k-points): 37 s on 4 vCPUs (Intel Xeon).", "Our DFT code, HSE06 single point with band energies (24 atoms, 36 k-points, bands at 2 k-points): 7.5 min on 32 vCPUs (Intel Xeon).", "Our DFT code, r²SCAN single point with band energies (24 atoms, 45 k-points, bands at 4 k-points): 41 s on 4 vCPUs (Intel Xeon).", "Our DFT code, r²SCAN DFPT Γ-point phonons, permittivity and Born charges with their ground state (24 atoms, 45 k-points, 288-point k-mesh for the field's response in a reduced basis): 69 min on 16 vCPUs (AMD EPYC).", "pydefect, finite-size charge corrections, 12 runs: 2 to 4 s each on 4 vCPUs (AMD EPYC), summing to 38 s.", "Its runs, timed or not, include those on the perfect crystal, and any on an element, but not those behind its hull of competing phases."]}}